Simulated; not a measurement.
{"formula": "Li3Tb2HoSe6", "space_group": "C2/m", "property": "band gap", "method": {"name": "HSE06, without phonons or spin–orbit coupling", "program": "our DFT code", "known_error": "In our tests on six semiconductors with 4f electrons in the core, HSE06's gap was narrower than the measured one, mostly an edge of absorption, by 0.35 eV on average and by up to 0.6."}, "notes": ["HSE06's band edges were sought on its k-mesh, at points where the ground state's bands lie at or near their edges, and where its own levels pointed to a narrower gap. So a place that symmetry doesn't fix is usually taken from those bands, and is only rough.", "Real 4f levels can lie within the gap, and absorb light below it.", "Coordinates of k are in the reciprocal axes of the conventional cell.", "The remaining notes are on the crystal's structure and ground state.", "Tb and Ho are calculated as trivalent, with their 4f electrons held in the core, so those moments and levels are left out. Their PAW files are pslibrary's, regenerated with an added f projector that was set by agreement with VASP."], "values": {"band_gap_eV": 2.33, "gap_type": "indirect", "valence_top_at": "near k = (0.09, 0, −0.03)", "conduction_bottom_at": "zone-boundary point k = (0.5, 0.5, −0.5)", "least_direct_gap_eV": 2.93, "least_direct_gap_at": "near k = (0.01, 0.75, 0)"}, "structure": {"cell": {"a": 7.035, "b": 12.185, "c": 6.9, "beta": 109.86}, "sites": [["Li", "2a", 0, 0, 0], ["Li", "4g", 0, 0.334, 0], ["Tb", "4h", 0, 0.1667, 0.5], ["Ho", "2d", 0, 0.5, 0.5], ["Se", "4i", 0.2528, 0, 0.7513], ["Se", "8j", 0.2506, 0.1655, 0.2483]], "relaxed_in": "r²SCAN", "starting_structure": "a calculated one from the Alexandria database"}, "ground_state": {"method": "r²SCAN", "program": "our DFT code", "energy_above_hull_meV_per_atom": 0, "band_gap_eV": 1.94, "magnetic_order_without_4f_moments": "none"}, "run_times": {"this_property": ["Our DFT code, HSE06 single point with band energies (12 atoms, 36 k-points, bands at 4 k-points): 2.4 min on 16 vCPUs (Intel Xeon)."]}}